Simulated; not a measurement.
{"formula": "Ca2ZnAs2", "space_group": "Cmc2_1", "property": "band gap", "method": {"name": "HSE06, without phonons or spin–orbit coupling, but for the values that name the coupling", "program": "our DFT code", "known_error": "In our tests on 150 semiconductors to which it gave 1 to 4 eV, HSE06 missed the measured gap by 0.3 eV on average, and was up to about 1 eV too narrow in ionic ones."}, "notes": ["In our tests on 16 gaps under 4 eV, HSE06 with the coupling was 0.2 eV narrower than measured on average, and it can be 1 eV narrower in an ionic crystal.", "Coordinates of k are in the reciprocal axes of the conventional cell."], "caution": "The crystal's structure or ground state is in some doubt; see the notes after the results.", "structure": {"cell": {"a": 4.188, "b": 15.888, "c": 7.13}, "sites": [["Ca", "4a", 0, 0.0303, 0], ["Ca", "4a", 0, 0.2037, 0.3334], ["Zn", "4a", 0, 0.4063, 0.1542], ["As", "4a", 0, 0.1706, 0.7426], ["As", "4a", 0, 0.4361, 0.7914]], "relaxed_in": "r²SCAN", "starting_structure": "a calculated one, made by putting other elements into a structure from the Materials Project or the Crystallography Open Database and relaxing it with the learned potential PET-OMat"}, "values": {"band_gap_eV": 1.56, "gap_type": "indirect", "valence_top_at": "Γ", "conduction_bottom_at": "zone-boundary point k = (0, 1, 0)", "least_direct_gap_eV": 1.64, "least_direct_gap_at": "Γ", "band_gap_with_spin_orbit_eV": 1.5}, "ground_state": {"method": "r²SCAN", "program": "our DFT code", "energy_above_hull_meV_per_atom": 0, "band_gap_eV": 1.24, "magnetic_order": "none"}, "notes_on_the_results": {"notes": ["The gap with spin–orbit coupling is HSE06's, less the 0.06 eV that the coupling takes from the gap in r²SCAN on this structure.", "The remaining notes are on the crystal's structure and ground state.", "Only estimates put some other structures of this formula higher, so one may still be lower. They rest partly on a stored DFT result in ABINIT's r²SCAN, shifted by a fit to the scale of our DFT code's r²SCAN, and partly on a structure that a learned potential relaxed, and DFT didn't."]}, "run_times": {"this_property": ["Our DFT code, HSE06 single point with band energies (10 atoms, 80 k-points, bands at 1 k-point): 52 s on 16 vCPUs (AMD EPYC).", "Our DFT code, r²SCAN+SOC single point with band energies (10 atoms, 48 k-points, with a search for the band edges over many further k-points): 47 s on 16 vCPUs (AMD EPYC).", "Together these used 26 vCPU-minutes.", "Of these, the runs added for a study of the band edges with spin–orbit coupling (methods run: r²SCAN+SOC) used 13 vCPU-minutes.", "A calculation may also rest on runs that weren't added for it."]}}